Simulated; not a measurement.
{"reaction": "PH2I → PH + HI", "what": "Reductive elimination of H–I from iodophosphine, in the gas", "about": "Each species is calculated as one uncharged molecule in vacuum, in its lowest form found, whatever its form in a real solid, liquid or vapour. Molecules are chosen to fill series, and some have never been made.", "series": ["Reductive elimination of H–I from MH2I, in the gas", "Reductive elimination of H–X from PH2X, in the gas"], "method": {"program": "The DFT code, in Gaussian basis sets, with all electrons and scalar relativity (X2C).", "structures": "Shapes, conformers and spins were searched with the learned potential OrbMol-v2. The lowest few of each spin were then relaxed in PBE0-D3(BJ), which also gave the harmonic vibrations. That used x2c-TZVPPall on C and H, and the energies' basis on other atoms.", "energies": "Single points on those structures, each with a search for lower electronic states, in x2c-TZVPPall (quadruple zeta from K on) with added diffuse functions, and with no counterpoise correction. Open shells are unrestricted, and so is a singlet where that lowers it. Each species has the spin that is lowest in ωB97M-V, which is the main method. ωB97M(2) is a double hybrid.", "CCSD(T)": "On restricted Hartree–Fock orbitals, in x2c-TZVPPall, plus MP2's change on going to x2c-QZVPPall with added diffuse functions. Hf to Hg instead have cc-pwCVTZ-PP and cc-pwCVQZ-PP, with core potentials. The valence is correlated, with any shells just under it, and the rest is frozen. It isn't extrapolated to a complete basis.", "thermal_terms": "An ideal gas at 1 bar, of rigid rotors with PBE0-D3(BJ)'s unscaled harmonic vibrations. The entropy of modes under about 100 cm⁻¹ is damped by Grimme's formula. Only one conformer counts, so entropies and free energies of floppy molecules are rough. All the methods share these terms, and the spin–orbit shift.", "charges_and_bond_orders": "Intrinsic charges and spin populations come from the DFT code's own form of intrinsic atomic orbitals, and bond orders are Wiberg–Mayer indices in similar orbitals.", "spin_orbit_coupling": "Its shift is that of self-consistent two-component PBE0, in a triple-zeta basis with spin–orbit core potentials on heavy atoms. A light degenerate radical has its first-order lowering instead, and a free F, Cl or Br atom has its hydride's shift plus that lowering (an atom's from the DFT code's built-in PBE atom)."}, "check_against_measurements": "This reaction counts as unchecked, as the check had too few cases like it. On 16 measured enthalpies of reductive elimination (of H2, CH4, SiH4 or a halogen, mostly from groups 13 and 14), ωB97M-V is off by a mean of 11 kJ/mol (3.7%), and passes the marks that were set beforehand.", "check_of_the_search": "Of 139 random reactions that were searched again, with 2.5 times the effort and other random starts, 0 of 263 species and 2 of 32 saddles came out over 4 kJ/mol lower. The largest fall in a barrier was 41 kJ/mol (13%). The reaction enthalpies moved by a mean of 0.1 kJ/mol (0.04%). That leaves out 1 whose repeat hadn't ended.", "doubts": ["Some of these results are doubtful; see the notes after them."], "products_less_reactants": {"enthalpy_at_298_K_kJ_per_mol": {"ωB97M-V": 245.8, "PBE0-D3(BJ)": 242.0, "r²SCAN-D4": 234.7, "ωB97M(2)": 240.2, "CCSD(T)": 229.9}, "agreement": "The 5 values agree on its sign. They span 16 kJ/mol, or 6% of ωB97M-V's.", "its_parts_kJ_per_mol": {"ωB97M-V electronic energy": 257.3, "spin–orbit shift": 0.9, "PBE0-D3(BJ) zero-point energy": -18.4, "heating to 298 K": 6.0}, "PBE0-D3(BJ)_entropy_at_298_K_J_per_mol_K": 127, "ωB97M-V_Gibbs_energy_at_1_bar_kJ_per_mol": {"298 K": 208, "500 K": 182, "700 K": 156}, "D3(BJ)_dispersion's_part_of_PBE0's_value_kJ_per_mol": 5.6}, "barrier": {"path": "One step, in the reactant's spin, in which a hydrogen moves from the centre to the ligand, which leaves. No other mechanism was searched, and one may be faster. No saddle in the product's spin was searched, nor the crossing to it, so the real rate may be higher or lower by powers of ten.", "search": "It's the lowest found in 16 tries with the learned potential OrbMol-v2, refined in PBE0-D3(BJ). It was followed downhill to both sides in PBE0-D3(BJ) too.", "check_against_measurements": "This reaction counts as unchecked, as the check had too few cases like it. A check on 9 measured activation energies (of β-hydride elimination from alkyls of B, Al and Ga, and of the decay of SiH4, Si2H6 and GeH4) missed its marks, as only 5 gave a saddle in PBE0. With ωB97M-V added for such saddles, 9 of the same cases give one, and ωB97M-V is off by a mean of 10 kJ/mol (6.3%), and most on Si2H6, whose saddle lies under its products. Its changes between like molecules are 83% off, and too few are clear for a verdict.", "notes": ["The saddle is a singlet, and leads to products of that spin or to their complex. Reaching the triplet product needs a change of spin, and a saddle in that spin may lie lower."], "from_the_separate_reactants_to_the_saddle_without_tunnelling": {"enthalpy_at_298_K_kJ_per_mol": {"ωB97M-V": 282.4, "PBE0-D3(BJ)": 269.1, "r²SCAN-D4": 258.4, "ωB97M(2)": 283.8}, "agreement": "The 4 values agree on its sign. They span 25 kJ/mol, or 9% of ωB97M-V's.", "no_value": {"CCSD(T)": "A species has opposed spins, which this run wasn't set up to hold."}, "its_parts_kJ_per_mol": {"ωB97M-V electronic energy": 294.1, "spin–orbit shift": 0.8, "PBE0-D3(BJ) zero-point energy": -16.9, "heating to 298 K": 4.6}, "PBE0-D3(BJ)_entropy_at_298_K_J_per_mol_K": 47, "ωB97M-V_Gibbs_energy_at_1_bar_kJ_per_mol": {"298 K": 269, "500 K": 261, "700 K": 254}, "D3(BJ)_dispersion's_part_of_PBE0's_value_kJ_per_mol": 1.2}, "saddle_in_PBE0-D3(BJ)": {"imaginary_wavenumber_cm⁻¹": 129, "breaking": [{"bond": "P–H", "length_Å": 3.047, "order": 0.0}, {"bond": "P–I", "length_Å": 3.902, "order": 0.04}], "forming": [{"bond": "I–H", "length_Å": 1.613, "order": 0.98}], "moving_hydrogen's_intrinsic_charge_e": 0.07, "centre's_intrinsic_charge_e": -0.04, "atoms_Å": "P 0.000 0.000 0.000; H 2.533 -1.653 -0.371; H -0.240 0.068 -1.405; I 2.247 -2.874 -1.384"}}, "rates": {"method": "Transition-state theory for this one path, with no tunnelling or recrossing. It's capped where the step or its reverse would outrun the collisions of hard spheres 5 Å across. No saddle in the product's spin was searched, nor the crossing to it, so the real rate may be higher or lower by powers of ten. It's the forward rate alone, in the high-pressure limit, so a small molecule at a reactor's pressure can be far slower, and a surface far faster. The rates aren't checked against measurements, and an error of 10 kJ/mol changes one 8-fold at 300 °C. The methods share their entropies, whose error can be tenfold too, and isn't in the spread.", "200 °C": {"log10_of_the_rate_per_s": {"ωB97M-V": -15.9, "PBE0-D3(BJ)": -14.4, "r²SCAN-D4": -13.3, "ωB97M(2)": -16.1}, "spread_across_methods_in_powers_of_ten": 2.8, "in_ωB97M-V": {"set_by": "the saddle", "ΔH_kJ_per_mol": 284, "log10_of_the_prefactor_of_exp(−ΔH/RT)_per_s": 15.4}}, "300 °C": {"log10_of_the_rate_per_s": {"ωB97M-V": -10.5, "PBE0-D3(BJ)": -9.2, "r²SCAN-D4": -8.3, "ωB97M(2)": -10.6}, "spread_across_methods_in_powers_of_ten": 2.3, "in_ωB97M-V": {"set_by": "the saddle", "ΔH_kJ_per_mol": 284, "log10_of_the_prefactor_of_exp(−ΔH/RT)_per_s": 15.4}}, "400 °C": {"log10_of_the_rate_per_s": {"ωB97M-V": -6.6, "PBE0-D3(BJ)": -5.6, "r²SCAN-D4": -4.7, "ωB97M(2)": -6.7}, "spread_across_methods_in_powers_of_ten": 2.0, "in_ωB97M-V": {"set_by": "the saddle", "ΔH_kJ_per_mol": 284, "log10_of_the_prefactor_of_exp(−ΔH/RT)_per_s": 15.4}}}, "species": [{"species": "PH2I", "name": "iodophosphine", "formula": "H2IP", "spin": "singlet", "starts_relaxed": {"by the learned potential": 16, "by DFT, until clearly higher": 3}, "in_PBE0-D3(BJ)": {"bonds_to_the_centre": [{"ligand": "H", "count": 2, "distances_Å": {"P–H": 1.42}, "bond_order": 0.98, "relaxed_force_constant_N_per_m": 331, "ligand's_intrinsic_charge_e": 0.02}, {"ligand": "I", "count": 1, "distances_Å": {"P–I": 2.447}, "bond_order": 1.0, "relaxed_force_constant_N_per_m": 182, "ligand's_intrinsic_charge_e": -0.12}], "angles_degrees": {"H–P–H": [92], "H–P–I": [96]}, "centre's_charge_e": {"intrinsic": 0.08, "Bader": 1.19}, "dipole_moment_D": 1.25, "highest_filled_level_eV": -7.23, "orbital_gap_eV": 5.37, "zero_point_energy_kJ_per_mol": 46.5, "entropy_at_298_K_J_per_mol_K": 276, "strongest_harmonic_infrared_bands_[cm⁻¹,km/mol]": [[349, 12], [762, 25], [1106, 12], [2399, 26], [2410, 27]], "atoms_Å": "P 0.000 0.000 0.000; H 1.259 0.655 0.049; H -0.383 0.712 -1.167; I 0.811 -1.980 -1.187"}}, {"species": "PH", "name": "phosphorus monohydride", "formula": "HP", "spin": "triplet", "⟨S²⟩_in_ωB97M-V": 2.004, "spins_tried": ["singlet", "triplet"], "starts_relaxed": {"by the learned potential": 18, "by DFT, until clearly higher": 2}, "in_PBE0-D3(BJ)": {"bonds_to_the_centre": [{"ligand": "H", "count": 1, "distances_Å": {"P–H": 1.427}, "bond_order": 1.0, "relaxed_force_constant_N_per_m": 323, "ligand's_intrinsic_charge_e": 0.02}], "centre's_charge_e": {"intrinsic": -0.02, "Bader": 0.52}, "centre's_intrinsic_spin_population": 2.04, "dipole_moment_D": 0.44, "highest_filled_level_eV": -7.4, "orbital_gap_eV": 4.52, "zero_point_energy_kJ_per_mol": 14.2, "entropy_at_298_K_J_per_mol_K": 196, "strongest_harmonic_infrared_bands_[cm⁻¹,km/mol]": [[2372, 63]], "atoms_Å": "P 0.000 0.000 0.000; H -0.622 0.498 1.184"}}, {"species": "HI", "name": "hydrogen iodide", "formula": "HI", "smiles": "I", "spin": "singlet"}], "notes_on_the_results": {"doubts": ["In ωB97M-V, the saddle is a mixture of spins (⟨S²⟩ is 1.00, against 0.00 for a pure singlet), and its energy isn't corrected for that.", "The DFT code warned of the saddle in CCSD(T) (excited root, other roots), so that method's value is less sure."]}, "run_times": ["search over shapes, conformers and spins, with the learned potential OrbMol-v2, 3 runs (2 to 4 atoms): 10 to 26 s each on 4 vCPUs (AMD EPYC).", "PBE0-D3(BJ) relaxations and vibrations, in the DFT code, 3 runs (2 to 4 atoms): 7 to 78 s each on 4 vCPUs (AMD EPYC).", "single points in four functionals, with PBE0's charges and bond orders, in the DFT code, 4 runs (2 to 4 atoms): 8 to 87 s each on 4 vCPUs (AMD EPYC).", "PBE0 single points without and with spin–orbit coupling, in the DFT code, 4 runs (2 to 4 atoms): 3 to 25 s each on 4 vCPUs (AMD EPYC).", "CCSD(T) in a triple-zeta basis, and MP2 in a quadruple-zeta one, in the DFT code, 4 runs (2 to 4 atoms): 3 to 35 s each on 4 vCPUs (AMD EPYC).", "search for the saddle point, with the learned potential OrbMol-v2 (4 atoms): 53 s on 4 vCPUs (AMD EPYC).", "PBE0-D3(BJ) saddle search and vibrations, in the DFT code (4 atoms): 316 s on 4 vCPUs (AMD EPYC)."]}